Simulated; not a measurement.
{"film": "amorphous InGaZnO₄ of low density (4.75 g/cm³)", "defect": "a doubly ionised oxygen vacancy", "series": "Oxygen vacancies in whole cells of amorphous In–Ga–Zn oxides, from film to film", "method": "Plane-wave PAW DFT in our DFT code, at the one k-point (¼, ¼, ¼) and at the film's own fixed lattice. r²SCAN found the structures, with the middle of a smooth cutoff at 330 eV in the searches and then at 540 eV. HSE06, DD-PBE0 and HISS are single points at those structures, at 510 eV. DD-PBE0 has 1/ε∞ = 0.337 of exact exchange, by the film's calculated ε∞, and HISS is a double range-separated hybrid. An even number of electrons was relaxed without spin, and then tested for a lower magnetic state in r²SCAN, but not in the hybrids. \"HSE06, relaxed\" has each structure converged again in HSE06. The search alone was at the k-point (½, ½, ½). A site is named by the metals about its O in the perfect film. A vacancy's site is the O's place that is left over when all O are matched to those by the least movement. The vacancy was relaxed at every O, and again with each near O halfway into it. Further starts came from a learned potential, which relaxed nine hard shakes at every O, and annealed the 16 lowest sites for 16 ps at up to 900 K. The neutral vacancy was relaxed at every O and about the lowest ionised forms, with metals drawn together, but had no anneal of its own, which may raise the level. A neutral form counts only if it keeps its electrons, though one that gives them to the conduction band may lie lower. A minimum or a hop wasn't kept if its atoms that move over 0.5 Å (16 or more, for a neutral form) form a chain across the cell, and so join their own images. A glass can relax for good when it's disturbed. So at low or limiting minima the defect was undone and the film relaxed, and any gain of over 0.05 eV was added back there, and at each minimum that is nearer to that film than to the first. That test can miss a gain, so a low site may still owe some of its depth to one. It can also find a gain that a form hadn't taken, which puts that form too high. A vacancy's O was put back in its own place and in other holes, 24 of them for the lowest sites. A minimum's chain across the cell was counted from the first film. But once the search had ended, up to two refused minima of charge +2 were tested further, if they lay over 0.05 eV under the lowest and had no chain as counted from a film that had relaxed for good. Each was kept if it stayed that low after more tests for a gain, and also after allowing for its change against plain vacancies in a cell four times as large. A gain that those tests found was also added back at any kept minimum that is nearer to its film than to every earlier one. The table's energies are r²SCAN single points at 540 eV on the search's structures. An O's lowest minimum may also be one that the search for hops came upon, and the low sites were searched hardest. The cell's lowest were relaxed again at 540 eV. A linear fit of ours, of the hybrids' energies to interatomic distances, then picked any further minima of charge +2 that a hybrid might put under the lowest, and up to three of those were converged too. One was passed over if it lay in another relaxed film, or if its own or a neighbour's undoing showed a gain in r²SCAN, or by that fit one of over half its depth in a hybrid. No value is the fit's. A formation energy has the Fermi level at the same method's conduction edge, with the atoms at rest, counts O from ½O₂ and H from ½H₂, and has Kumagai and Oba's correction for a charge's images, as the mean over the cell's converged structures at that charge. The level is the Fermi level at which the lowest forms that were found at the two charges tie, wherever they lie in the cell. It's counted from that edge, so one in the gap is negative. Lengths, charges and harmonic wavenumbers are r²SCAN's. In, Ga and Zn count as bonded to O within 2.65, 2.35 and 2.5 Å, and to H within 2.45, 2.2 and 2.25. A bond to O is broken or made if it passes that by 0.15 Å on both sides.", "film's_making": "The film is modelled by 8 cubic, periodic and stoichiometric cells of 168 atoms, with no surface and no hydrogen of their own. A learned potential cooled each from a melt, at 10 K/ps from 1,900 to 700 K, in a swollen box that it then released, which left it less dense, with wider voids. r²SCAN relaxed the cells to zero pressure, though a cube keeps a shear stress of about 1 GPa, and aged them: it put a vacancy (neutral, and +2) or a proton at each O, or a hydride beside each metal atom, relaxed, undid that and relaxed again, and kept any form that was over 0.04 eV lower with no O–O or metal–metal bond. A wider search can still find lower ones. A sputtered or ALD film isn't made so, and its structure may differ.", "known_errors": "In six cells of different compositions, r²SCAN's search for the ionised vacancy went on with more starts at every O, about 65% more hops and a longer anneal at 1,000 K, which lowered the lowest site in two, by 0.05 and 0.15 eV (2 and 10% of the long-range barrier). None of those cells was of lowered density. A minimum that is nearer to several relaxed films than to the first takes the greatest of their gains, which may be too much. At the search's own sites every method takes r²SCAN's gain, which the lowest has in about a third of the cells. Some of a site's depth in a hybrid may be a gain of the film's that r²SCAN lacks. The remaining tests were of defects at single sites in such films. Forms in five compositions were relaxed again in cells eight times as large, in r²SCAN at the lower cutoff and with no new search. Some bare vacancies then gave their electrons to the band, and fell by 0.4 to 1.5 eV (30% of r²SCAN's gap or more), so the small cell can hold forms that a film wouldn't. They were all three neutral ones whose filled level lay within 0.3 eV of the conduction edge, three of 13 from there to 0.7, and seven of nine at +1 within 0.6, but none of 13 deeper forms. With electrons kept at the defect, 39 levels moved by 0.05 eV (root mean square; 4% of that gap), and 81 formation energies by 0.06, but 20 others, in which more than five atoms move over 0.5 Å, by 0.18 (15%). At the same structures, 16 r²SCAN levels differed in VASP by 0.04 eV, and 40 formation energies by 0.07 (root mean squares; 3 and 5% of the gap). From each method's conduction edge, 29 levels lay on average 0.57 eV higher in r²SCAN than in the RPA with G₀W₀'s edge, and 0.40 higher in HSE06 (19 and 14% of G₀W₀'s gap). DD-PBE0's and HISS's differed from the RPA's by 2 and 5% of it (root mean squares), though their gaps are 17% wider.", "lab_check": "We found no measured thermodynamic level or formation energy of this defect in an amorphous film, so those and their trends with composition are unchecked. In crystalline ZnO, each method makes the vacancy deep, with no stable +1 charge, as is observed. Its filled level's depth there was 32% (1.0 eV) less than its absorption peak's energy in HSE06, which misses our bar of 0.8 eV, and 9 to 11% less in DD-PBE0 and HISS. With no bar set, 53 neutral vacancies' filled levels in amorphous InGaZnO₄ were compared with the mean optical depths of states in two sorts of transistor, which were put down to vacancies only by comparison with DFT. On average HSE06's were 17 and 31% too shallow, DD-PBE0's 36 and 13% too deep, and HISS's within 15%. HSE06's gap of amorphous InGaZnO₄ is 21% under measured ones, and DD-PBE0's and HISS's are 8 to 9% over.", "cell": {"name": "cell 5", "atoms": "In24 Ga24 Zn24 O96", "side_Å": 13.77, "film's_density_g/cm³": 4.75, "defects_per_cm³": "4e+20"}, "table_in_r²SCAN": {"columns": "the O that was taken out and its metals; after a plain relaxation, the O whose place is vacant, the furthest move of an atom in Å and the energy; and the energy of the lowest minimum that was found with the first O's place vacant. Energies are in eV, over the table's lowest.", "rows": ["72 In2Ga2 122 2.1 0.15 0.72", "73 GaZn2 73 0.8 1.14 0.53", "74 In2Zn 74 1.4 0.38 0.32", "75 InGaZn2 75 1.3 1.09 1.09", "76 GaZn2 76 0.6 3.49 2.28", "77 InGaZn 77 1.3 1.86 1.72", "78 Ga2Zn 78 0.8 2.96 2.96", "79 In2Zn2 79 0.8 0.59 0.59", "80 In3Zn 80 0.6 1.60 1.60", "81 Ga2Zn 81 0.7 1.99 1.99", "82 InZn2 122 2.3 0.21 1.82", "83 In2Zn 83 0.7 1.83 1.69", "84 Ga2Zn 84 0.5 0.03 0.03", "85 In3Zn 85 0.7 2.90 2.26", "86 In2Ga 86 1.3 1.23 1.23", "87 In2GaZn 87 0.8 1.14 0.59", "88 InGa2 88 0.5 1.53 1.53", "89 InGaZn 89 1.2 1.21 0.98", "90 In2Ga 90 1.0 0.90 0.67", "91 Ga2Zn 82 1.8 1.82 2.00", "92 In2Ga 92 0.7 1.38 1.27", "93 InGaZn 138 2.2 0.00 0.21", "94 InGaZn 79 2.6 0.59 0.88", "95 In2Zn 95 1.0 1.32 0.39", "96 Ga2Zn 96 0.8 2.86 2.86", "97 Ga2Zn 147 1.9 1.63 1.79", "98 InGa2 98 1.0 1.42 0.24", "99 InGaZn 163 2.2 1.76 1.39", "100 In3 100 0.7 1.39 1.39", "101 InGa2 101 1.3 0.89 0.89", "102 InGa2 102 0.8 2.12 2.12", "103 In3Ga 103 0.8 1.81 1.81", "104 InGaZn2 104 0.8 2.05 1.03", "105 InZn3 105 1.7 0.69 0.59", "106 InGaZn 106 0.9 1.63 1.47", "107 In2Ga2 107 0.4 0.65 0.64", "108 In3Ga 108 0.6 3.17 3.17", "109 In2Ga 109 1.1 1.80 1.53", "110 In2Zn 110 1.0 2.03 1.91", "111 In2Zn2 111 1.2 0.29 0.29", "112 In2Zn2 112 1.1 0.86 0.84", "113 In2Ga 113 0.9 2.27 1.35", "114 InGaZn 122 3.2 0.15 none", "115 InZn3 115 2.1 2.34 1.42", "116 In3 116 0.7 1.56 1.56", "117 Ga2Zn 137 2.9 1.66 none", "118 InGaZn 118 1.8 0.44 0.41", "119 GaZn2 136 2.1 0.94 2.19", "120 InGaZn 120 1.4 1.71 1.71", "121 GaZn3 121 1.4 1.69 1.33", "122 InGa2 122 1.3 0.15 0.15", "123 Ga2Zn2 123 0.9 2.25 2.11", "124 InGaZn 124 1.1 1.68 1.58", "125 InGaZn 125 1.2 2.09 1.21", "126 In2GaZn 126 0.8 1.82 1.82", "127 In2Ga 127 0.7 1.13 1.03", "128 In3 128 0.8 0.88 0.88", "129 InGaZn 129 0.9 1.99 1.99", "130 In2Ga 130 1.0 2.73 2.63", "131 InGaZn 131 1.0 2.19 2.19", "132 In2Zn 132 1.5 2.61 2.61", "133 In2GaZn 133 0.9 0.77 0.47", "134 InGa2 134 0.9 2.63 1.78", "135 GaZn2 135 0.7 2.36 2.07", "136 InGaZn2 136 0.9 0.94 0.80", "137 InZn3 137 0.8 1.66 1.62", "138 InZn2 138 0.8 0.00 0.00", "139 In2Zn 139 0.6 2.26 2.21", "140 Ga2Zn 163 2.5 0.18 1.15", "141 In3Ga 141 0.7 2.38 2.31", "142 InGaZn 142 1.1 1.77 1.77", "143 InGaZn 143 0.6 1.89 1.45", "144 In3Zn 144 1.0 2.31 2.31", "145 In2GaZn 145 0.7 1.20 1.20", "146 In2Zn2 146 0.7 1.01 0.37", "147 GaZn2 147 1.3 0.96 0.80", "148 InGa2Zn 148 1.1 2.17 2.17", "149 In2GaZn 149 1.1 2.34 2.34", "150 In2Ga 150 0.9 1.00 0.86", "151 GaZn2 151 1.1 1.58 1.58", "152 Ga2Zn 152 1.5 1.28 0.65", "153 In2Ga 153 1.0 0.66 0.45", "154 Ga2Zn 154 1.1 1.40 1.40", "155 In2GaZn 155 0.6 2.74 2.74", "156 In2GaZn 74 2.4 0.42 1.36", "157 Ga3 157 0.6 0.49 0.26", "158 InGaZn 158 1.3 2.85 2.84", "159 In2GaZn 166 2.2 1.08 1.17", "160 InZn2 160 0.5 2.94 2.08", "161 In2Ga 161 0.5 2.31 2.20", "162 Ga2Zn 162 1.3 2.02 1.50", "163 Ga2Zn 163 1.0 1.19 0.13", "164 In2Ga 164 1.6 1.17 1.17", "165 Ga2Zn 165 0.7 1.82 0.62", "166 InGaZn2 166 1.0 0.98 0.63", "167 InGa2 167 1.2 1.63 0.63"], "after_a_plain_relaxation": {"mean_eV": 1.51, "standard_deviation_eV": 0.81, "mean_by_metals_eV": {"In2Zn2": "0.69 at 4 sites", "InZn2": "1.05 at 3 sites", "InGaZn2": "1.27 at 4 sites", "In3": "1.28 at 3 sites", "In2GaZn": "1.44 at 8 sites", "InGa2": "1.48 at 7 sites", "InGaZn": "1.49 at 16 sites", "In2Ga": "1.51 at 11 sites", "InZn3": "1.56 at 3 sites", "Ga2Zn": "1.60 at 13 sites", "In2Zn": "1.74 at 6 sites", "GaZn2": "1.74 at 6 sites", "In3Zn": "2.27 at 3 sites", "In3Ga": "2.45 at 3 sites"}}}, "cell's_gap_eV": {"r²SCAN": 1.6, "HSE06": 2.72, "DD-PBE0": 4.27, "HISS": 3.61, "HSE06, relaxed": 2.77}, "lowest_at_charge_+2": [{"site": "O 138 (InZn2)", "its_metals_in_the_perfect_film_(and_how_many_O_each_has)": "Zn at 1.91 Å (4 O), Zn at 1.98 Å (4 O), In at 2.06 Å (5 O)", "film's_change": {"furthest_move": "Zn by 0.81 Å", "move_over_0.5_Å": "2 Zn, 2 O and 1 In", "bonds_broken": "1 Zn–O", "bonds_made": "2 Zn–O"}, "atoms_within_3.5_Å_xyz": "O 0.18 1.37 -1.67; Zn 0.92 2.04 0.30; Zn 0.92 -0.31 -2.36; In -2.50 -0.57 0.32; O -1.57 -2.27 -0.16; O 2.41 1.16 1.13; O -2.26 0.43 2.15; O 0.16 2.48 2.05; O -0.02 -1.86 -2.77; O -3.04 0.95 -0.99", "formation_energy_eV": {"r²SCAN": 2.87, "HSE06": 3.11, "DD-PBE0": 4.46, "HISS": 4.03, "HSE06, relaxed": 3.13}}, {"site": "O 138 (InZn2)", "its_metals_in_the_perfect_film_(and_how_many_O_each_has)": "Zn at 1.91 Å (4 O), Zn at 1.98 Å (4 O), In at 2.06 Å (5 O)", "film's_change": {"furthest_move": "Zn by 0.79 Å", "move_over_0.5_Å": "2 Zn and 3 O", "bonds_broken": "2 Zn–O", "bonds_made": "1 In–O and 2 Zn–O"}, "atoms_within_3.5_Å_xyz": "O 0.25 1.36 -1.65; Zn 0.93 2.02 0.30; In -2.44 -0.50 0.32; Zn 0.94 -0.31 -2.37; O -1.58 -2.24 -0.18; O 2.43 1.15 1.12; O -2.76 1.13 -0.90; O -2.24 0.45 2.19; O 0.20 2.43 2.06; O -0.01 -1.85 -2.79", "formation_energy_eV": {"r²SCAN": 2.9, "HSE06": 3.12, "DD-PBE0": 4.45, "HISS": 4.0, "HSE06, relaxed": 3.15}}, {"site": "O 84 (Ga2Zn)", "its_metals_in_the_perfect_film_(and_how_many_O_each_has)": "Ga at 1.91 Å (5 O), Ga at 1.92 Å (5 O), Zn at 2.04 Å (4 O)", "film's_change": {"furthest_move": "O by 0.54 Å", "move_over_0.5_Å": "1 O and 1 Zn"}, "atoms_within_3.5_Å_xyz": "O -0.13 -0.07 2.10; Ga -1.60 0.62 1.25; O 2.28 0.66 0.14; Ga 1.64 -0.23 1.75; Zn -1.07 2.00 -1.20; O 0.82 2.17 -1.51; O -1.35 2.37 0.65; In 2.10 0.12 -1.90; O -2.81 -0.51 0.45; O 0.44 -0.65 -2.86; O 0.51 -2.98 -1.00; O 2.11 -1.93 1.45; O -2.08 0.94 -2.30; Ga -0.28 -2.33 -2.52", "formation_energy_eV": {"r²SCAN": 2.9, "HSE06": 2.99, "DD-PBE0": 4.3, "HISS": 3.8, "HSE06, relaxed": 3.07}}], "lowest_at_charge_0,_from_216_starts": [{"site": "O 158 (InGaZn)", "trapped_electrons": {"in_a_bond_whose_level_is_mixed_with_r²SCAN's_highest_valence_state,_or_lies_under_it": "In with 3 O (and gains 0.63 e), Ga with 3 O (and gains 0.56 e)", "closest_of_those_metals": "In–Ga at 2.60 Å, against 3.35 in the perfect film"}, "film's_change": {"furthest_move": "O by 0.61 Å", "move_over_0.5_Å": "1 O and 1 In", "bonds_broken": "1 In–O"}, "atoms_within_3.5_Å_xyz": "Ga -0.18 0.73 1.45; In -0.66 -1.49 0.18; Zn -0.91 1.80 -1.22; O -1.10 2.31 0.71; O 1.38 1.55 1.96; O 0.78 2.02 -1.99; O -2.78 -1.41 0.07; O -2.63 1.17 -1.37; O -0.30 -2.97 -1.26; O -0.85 0.73 3.18", "formation_energy_eV": {"r²SCAN": 2.74, "HSE06": 2.59, "DD-PBE0": 2.72, "HISS": 2.88, "HSE06, relaxed": 2.58}}, {"site": "O 133 (In2GaZn)", "trapped_electrons": {"of_the_highest_filled_level": "In with 3 O has 25% (and gains 0.84 e), Zn with 3 O has 15% (and gains 0.27 e)", "closest_of_those_metals": "In–Zn at 2.61 Å, against 2.92 in the perfect film"}, "film's_change": {"furthest_move": "Ga by 1.36 Å", "move_over_0.5_Å": "2 Ga and 4 O", "bonds_broken": "2 In–O and 1 Ga–O", "bonds_made": "1 In–O, 2 Ga–O and 1 Zn–O"}, "atoms_within_3.5_Å_xyz": "In 0.89 -1.60 -0.67; Zn 0.39 0.68 -1.83; O -0.67 -0.36 2.07; O -0.50 2.42 1.04; Ga -1.61 1.21 1.87; In 1.40 -0.42 2.37; O 2.03 -1.91 1.12; O -0.51 2.41 -1.99; O 2.38 1.04 -1.93; O -3.11 0.95 0.83; Zn 1.31 2.84 1.24; O -0.95 -3.08 -1.17", "formation_energy_eV": {"r²SCAN": 2.84, "HSE06": 2.6, "DD-PBE0": 2.71, "HISS": 2.92, "HSE06, relaxed": 2.59}}], "level_(+2/0)_from_the_conduction_edge_eV": {"r²SCAN": -0.06, "HSE06": -0.2, "DD-PBE0": -0.79, "HISS": -0.46, "HSE06, relaxed": -0.25}, "methods_agree_on_its_sign": true, "notes": ["The defect was undone at 87 minima of charge +2, and gains of up to 0.44 eV were added back at 32 of all 532."], "run_times": ["rough r²SCAN relaxations of a search, in our DFT code, 110 runs (167 atoms): 147 to 1,770 s each on 4 vCPUs (AMD EPYC, Intel Xeon).", "relaxations with a learned potential, and not DFT, 2 runs (167 atoms): 78 to 83 s each on one shared H100.", "anneals by molecular dynamics, and relaxations with a learned potential, and not DFT, 2 runs (167 atoms): 162 to 365 s each on one shared H100.", "r²SCAN single points at the search's sites, with the search for lower states, in our DFT code, 7 runs (167 atoms): 1,081 to 12,522 s each on 8 vCPUs (AMD EPYC, Intel Xeon).", "r²SCAN relaxation and single point, in our DFT code, 11 runs (167 to 168 atoms): 194 to 367 s each on 8 vCPUs (AMD EPYC, Intel Xeon).", "single points in HSE06, DD-PBE0, HISS, with the search for lower states, in our DFT code, 21 runs (167 atoms): 42 to 81 s each on one H100.", "HSE06 relaxation and single point, in our DFT code, 10 runs (167 atoms): 24 to 36 s each on one H100.", "single points in HSE06, DD-PBE0, HISS, with the search for lower states, in our DFT code (168 atoms): 49 s on one H200.", "HSE06 relaxation and single point, in our DFT code (168 atoms): 31 s on one H200.", "rough r²SCAN relaxations of a search, in our DFT code (168 atoms): 52 s on 8 vCPUs (AMD EPYC).", "single points in r²SCAN, HSE06, DD-PBE0, HISS, with the search for lower states, in our DFT code (168 atoms): 198 s on one H200.", "single points in HSE06, with the search for lower states, in our DFT code (168 atoms): 40 s on one H200.", "the whole cell's rough r²SCAN force constants, by finite differences, in our DFT code, 18 runs (167 atoms): 143 to 203 s each on one H100.", "r²SCAN saddle search and single point, in our DFT code, 11 runs (167 atoms): 236 to 995 s each on 8 vCPUs (AMD EPYC, Intel Xeon).", "HSE06 saddle search and single point, in our DFT code, 9 runs (167 atoms): 40 to 101 s each on one H100.", "the molecule O₂ in each method, in our DFT code (2 atoms): 75 s on one H200."]}